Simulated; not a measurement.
{"formula": "La6Ru2Au", "space_group": "C2/m", "property": "optical response and colour of a metal", "method": {"name": "r²SCAN", "program": "dft", "known_error": "In our tests on 21 metals, its reflectance near 633 nm missed the measured one by 4 percentage points in the median, but by 19 to 28 in copper, TiN and AuAl₂, and in an earlier test by 38 in VN."}, "notes": ["The spectrum is that of independent particles, without local fields or spin–orbit coupling. The free electrons' damping isn't calculated, but taken as 0.1 eV. The transitions between bands are smeared by 0.1 eV, and their lifetimes, which would smooth peaks and dips, are left out.", "A reflectance is a flat surface's at normal incidence, and the colour is that of its mirror reflection in daylight. They and ε are means over polarisations. The film is free-standing and has that mean ε, and the sunlight is AM1.5G. The sphere is far smaller than the wavelength, and a value for a range is a mean over photon energy.", "r²SCAN misplaces the f levels of La, so the transitions from or to them are unreliable.", "The lowest plasmon is taken as the first energy at which ε₁ rises through zero with an ε₂ under 2, or under 5 if that zero is sharp. The strongest peak of energy loss can lie far higher. Over 8 eV ε₁ often grazes zero, so the plasmon can be many eV wide, and another zero could have counted. Its energy hasn't been tested against measurement."], "values": {"unscreened_plasma_energy_of_free_electrons_eV": 3.03, "least_unscreened_plasma_energy_over_polarisations_eV": 2.88, "polarisation_of_plasmon_and_onset": "none, as they are those of the mean ε", "lowest_plasmon_eV": 11.18, "interband_onset_eV": null, "reflectance_percent": {"450 nm": 55, "550 nm": 57, "633 nm": 56, "650 nm": 57}, "permittivity_at_633_nm": {"ε1": -1.5, "ε2": 22}, "interband_ε2": {"0.5 eV": 88, "0.75 eV": 56, "1 eV": 37, "1.25 eV": 28, "1.5 eV": 23, "2 eV": 21, "3 eV": 13, "5 eV": 8.0}, "plasmonic_quality_−ε1/ε2_at_633_nm": 0.07, "colour_CIELAB": {"L*": 80, "a*": -1, "b*": 2, "C*": 2}, "sunlight_absorbed_by_an_opaque_piece_percent": 40, "daylight_through_a_10_nm_film_percent": 21, "width_of_hyperbolic_range_eV": 0.0, "absorption_of_a_small_sphere_in_water_um2_per_um3": {"400 to 700 nm": 15, "700 to 1350 nm": 5.0}, "mean_interband_ε2_from_800_to_2500_nm": 43}, "structure": {"cell": {"a": 10.586, "b": 5.273, "c": 9.238, "beta": 100.49}, "sites": [["La", "4i", 0.062, 0, 0.3369], ["La", "4i", 0.3145, 0, 0.8908], ["La", "4i", 0.3787, 0, 0.3419], ["Ru", "4i", 0.2754, 0, 0.6268], ["Au", "2a", 0, 0, 0]], "relaxed_in": "r²SCAN", "starting_structure": "a calculated one from the Alexandria database"}, "ground_state": {"method": "r²SCAN", "program": "dft", "energy_above_hull_meV_per_atom": 57, "magnetic_order": "none"}, "notes_on_the_results": {"notes": ["The free electrons' plasma energy is 3.03 eV (3.2 at 22° from c, 3.0 along b and 2.9 at 12° from a). With the transitions between bands, the lowest plasmon lies at 11.18 eV, where the mean ε₁ rises through zero and ε₂, with the free electrons' part, is 0.65.", "The mean ε₂ of the transitions between bands is already over 1 at 0.3 eV, the lowest energy that is looked at, so no onset is given. A clear window, in which it stays under 1 just above the plasmon, is looked for only where the plasmon lies under 5 eV.", "At 633 nm, by axis, ε is −6.3 + 22i at 27° from c, 0.50 + 20i along b and 1.4 + 23i at 17° from a. Depending on the polarisation, the reflectance runs from 53 to 61%, a contrast of 8 points.", "The absorption of a small sphere of it in water has no strong, clear peak between 0.5 and 5 eV, but rises to 67 μm² per μm³ by 5 eV. The sphere's plasmon needs ε₁ near −3.5 and a small ε₂.", "From 1.06 eV to 2.25 eV, ε₁ is negative for one polarisation and positive for another. But to count as hyperbolic it has to be larger in size than ε₂ in both, and no such range is 0.05 eV wide. Within that stretch it comes nearest at 1.52 eV, where ε is −14 + 24i nearly perpendicular to the ab plane and 7.5 + 23i at 5° from a."]}, "run_times": {"this_property": ["r²SCAN single point with independent-particle optics (9 atoms, 256 k-points, 213 bands, k·p interpolation between the k-points): 3.9 min on 4 vCPUs (AMD EPYC)."]}}